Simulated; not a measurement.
{"formula": "La3Ni2Al7", "space_group": "R-3m", "property": "plasma frequency and Fermi velocity", "method": {"name": "r²SCAN", "program": "The DFT code and BoltzTraP2 26.3.1", "known_error": "In our tests on 28 metals, its plasma frequencies missed the measured ones by 13% in the median and were mostly too high, most of all in the magnets Fe and FeSn, at 1.7 and 2.6 times the measured."}, "notes": ["BoltzTraP2 interpolated the bands from 266 irreducible k-points. The sums over the Fermi surface are at 300 K, without spin–orbit coupling. The plasma frequency is Drude's, unscreened. All electrons are taken to have one mean free path λ, which isn't calculated. Correlations that make electrons heavier are left out."], "values": {"plasma_frequency_eV": 3.76, "rms_fermi_velocity_1e5_m_per_s": 4.64, "resistivity_times_mean_free_path_1e-16_ohm_m2": 16.9, "lowest_plasma_frequency_eV": 3.59, "highest_plasma_frequency_eV": 3.85, "resistivity_times_mean_free_path_along_best_axis_1e-16_ohm_m2": 15.7, "resistivity_times_mean_free_path_along_worst_axis_1e-16_ohm_m2": 20.1}, "structure": {"cell": {"a": 5.588, "c": 26.017}, "sites": [["La", "3a", 0, 0, 0], ["La", "6c", 0, 0, 0.1456], ["Ni", "6c", 0, 0, 0.3359], ["Al", "3b", 0, 0, 0.5], ["Al", "18h", 0.1644, 0.8356, 0.2602]], "relaxed_in": "r²SCAN", "starting_structure": "a calculated one from the Alexandria database"}, "ground_state": {"method": "r²SCAN", "program": "dft", "energy_above_hull_meV_per_atom": 27, "magnetic_order": "none"}, "notes_on_the_results": {"notes": ["The plasma frequency is 3.85 eV in the ab plane and 3.59 along c, with a root mean square of 3.76. On their own k-mesh, these sums have 0.49 states per eV and atom at the Fermi level.", "The resistivity times λ is 15.7 × 10⁻¹⁶ Ω m² in the ab plane and 20.1 along c, with a harmonic mean of 16.9."]}, "run_times": {"this_property": ["r²SCAN single point with band energies (12 atoms, 196 k-points, bands at 42 k-points): 17 s on 4 vCPUs (AMD EPYC).", "r²SCAN single point with band energies, 4 runs (12 atoms, 196 k-points): from 10 s (bands at 98 k-points) to 21 s (bands at 320 k-points) on 16 vCPUs (AMD EPYC), summing to 67 s.", "BoltzTraP2, band interpolation and Boltzmann transport, 3 runs (12 atoms): from 3 s (6 bands, 266 irreducible k-points) to 4 s (7 bands, 98 irreducible k-points) on 4 vCPUs (AMD EPYC), summing to 11 s.", "Together these used 20 vCPU-minutes."]}}